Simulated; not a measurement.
{"material": "amorphous SiO₂/largely crystalline HfO₂ with an oxide layer of 75% Ta and 25% Ga", "family": "dipole layers between amorphous silica and largely crystalline hafnia", "design": {"dopant": "Ga", "codopant": "Ta", "share": 75}, "added_cations_1e14_per_cm2": {"Ga": 1.81, "Ta": 5.44}, "method": "Learned potentials made this structure. NEP89 quenched the two films, and PET-MAD relaxed them, and then, with every mass set to 25 u, melted the middle of the stack at 5000 K, held it at 3200 K for 4.5 ps, cooled it to 1400 K in 9 ps and then to 100 K, and relaxed it. r²SCAN at 500 eV (PAW, Γ point, dipole correction) then relaxed it for up to 12 steps, towards 0.12 eV/Å. Atoms tagged 0 stayed where the potentials put them, and those tagged 2 moved as one body. The undoped stacks' and crystalline oxides' values were calculated beforehand in the DFT code, with the same PAW files. A threshold shift is the vacuum step of a blank, which is the same stack with a layer of HfO₂, less this stack's.", "check_against_measurements": "This method missed its check: for six elements, differences between mean shifts were 0.32 V off, where 0.25 was allowed and predicting no change gives 0.44. That supports a large change's direction, and not its size. The other quantities are unchecked. No measured shift was compared for Ga.", "limits": "There is no silicon channel, gate metal or fixed charge, and the layer was put at the interface by hand. The potentials have no explicit long-range electrostatics. PET-MAD's energies favour large dipoles more than r²SCAN's do, so it probably exaggerates differences between layers. The slab's free faces can set its gap. The melt's height is fixed by an assumed volume for each oxide, which the added thickness mostly repeats.", "note": "This is one small glass. Its step scatters from glass to glass by 0.6 to 1.2 V, depending on the layer, so only the mean of many is a prediction. A state's shares are as the DFT code divides it among the atoms, and another division would give other shares.", "zero_of_the_shifts": "The blank only adds HfO₂ to HfO₂, which should shift nothing, yet its vacuum step lies 0.26 ± 0.05 V from that of the stack with no layer, for an unknown cause. So the zero of these shifts is unsure by about that much, and those from the blank were mostly more negative than the measured ones. This layer's mean shift is negative from the blank and positive from the stack with no layer, so the calculation doesn't show which way it moves a threshold.", "threshold_shift_of_all_cells_V": {"mean": -0.124, "standard_error": 0.075, "cells": 127, "mean_from_the_stack_with_no_layer": 0.145}, "r2SCAN": {"vacuum_step_hafnia_less_silica_eV": -0.092, "slab_gap_eV": 2.767, "highest_filled_state_shares": {"O": 0.96, "Si": 0.0, "Hf": 0.04, "Ta": 0.0, "Ga": 0.0}, "lowest_empty_state_shares": {"O": 0.36, "Si": 0.01, "Hf": 0.04, "Ta": 0.55, "Ga": 0.04}, "threshold_shift_V": -1.198, "largest_force_left_eV_per_angstrom": 0.079, "dopants": {"Ga": {"effective_coordination_number": 3.88, "oxygen_bond_angstrom": 1.859, "share_of_its_oxygens_on_Si": 0.38, "share_of_its_oxygens_on_Hf": 0.62}, "Ta": {"effective_coordination_number": 4.73, "oxygen_bond_angstrom": 1.915, "share_of_its_oxygens_on_Si": 0.07, "share_of_its_oxygens_on_Hf": 0.78}}, "Si_O_Si_bridges": 44, "oxygens_on_one_Si": 8, "O_O_bonds": 0}, "structure_from_the_learned_potentials": {"cell_angstrom": [10.5, 10.5, 29.0], "elements": "O O O Si O Si Si Si Si O O O Si O O Si O O Si O Si O O Si O Si O Si O Si O O O O O Si O O Si O Si O O O O O O Si O O O O O O O Si O Si Si Si Si O Si O O O O O Si O O O O Hf O Hf Hf O O O O O O O O O Hf Hf O O O Hf O Hf O O O O Hf O Hf O O O Hf O Hf Hf O O O O Hf Hf Hf O Hf Hf O Hf O O O Hf Hf Hf O O O Hf O Hf O O O O O O O O Hf O O O Ta O O O O O Ta Ta Ga O Ga O O O Ta O O O Ta O Ta O O O O O", "tags": "10100111100101111100001100001000111111010101001000010001111010110101010022122122122221112121112222212211211121221221111211112212122111212111122211111111111111111111111111", "positions_angstrom": [[2.328, 5.456, 10.318], [8.64, 5.703, 7.298], [2.41, 9.825, 8.853], [5.654, 4.928, 6.489], [6.681, 10.021, 8.598], [6.009, 0.967, 8.868], [0.003, 3.491, 12.806], [2.153, 6.922, 11.087], [1.489, 4.796, 9.039], [6.353, 4.644, 7.935], [8.553, 8.902, 7.18], [0.259, 2.28, 11.797], [1.719, 0.686, 8.279], [8.249, 0.341, 11.864], [0.829, 7.716, 10.661], [9.604, 10.095, 12.43], [4.597, 0.977, 9.686], [0.554, 10.361, 11.68], [2.967, 1.622, 5.71], [2.766, 3.223, 5.399], [8.082, 9.222, 8.678], [2.188, 3.916, 7.768], [9.408, 9.23, 9.625], [1.299, 1.227, 11.192], [8.873, 7.211, 5.151], [7.969, 4.474, 8.145], [9.904, 9.843, 5.139], [2.728, 4.519, 6.353], [2.152, 2.999, 18.294], [0.227, 0.651, 5.68], [0.451, 7.987, 6.521], [4.494, 1.259, 5.217], [9.223, 6.497, 10.366], [9.291, 8.523, 12.126], [8.153, 4.33, 9.727], [3.292, 8.471, 8.917], [1.293, 1.499, 9.592], [7.362, 7.847, 9.283], [8.563, 2.838, 5.757], [2.874, 1.36, 11.651], [8.208, 5.837, 5.728], [7.052, 1.69, 9.905], [2.876, 1.287, 7.304], [9.539, 4.601, 12.072], [8.455, 3.114, 7.371], [5.592, 3.574, 5.623], [2.265, 6.914, 12.719], [9.53, 8.482, 5.967], [0.432, 0.506, 7.296], [6.58, 5.996, 5.68], [1.726, 0.815, 5.018], [3.237, 7.917, 10.455], [4.114, 5.325, 6.614], [0.811, 6.047, 8.307], [7.326, 1.817, 5.342], [9.76, 7.976, 10.664], [5.875, 8.92, 11.176], [4.353, 1.738, 11.107], [5.891, 7.784, 9.958], [1.43, 6.865, 7.055], [7.2, 1.503, 11.505], [1.761, 5.754, 5.904], [9.447, 4.918, 10.495], [0.191, 4.148, 9.754], [8.563, 4.352, 5.072], [5.574, 6.297, 10.494], [5.712, 1.647, 7.456], [4.892, 8.35, 8.773], [5.797, 2.002, 5.885], [7.38, 7.463, 15.712], [2.737, 7.598, 7.685], [9.898, 2.016, 5.376], [8.235, 3.033, 22.168], [9.709, 10.032, 23.553], [5.965, 7.729, 13.428], [9.711, 3.032, 23.553], [1.872, 8.282, 22.45], [6.564, 8.255, 20.245], [0.505, 4.78, 23.921], [2.985, 6.532, 22.165], [3.744, 6.857, 14.955], [5.706, 6.534, 21.971], [8.564, 1.283, 23.982], [3.312, 4.782, 23.979], [8.233, 6.535, 22.169], [3.974, 6.925, 19.023], [5.191, 3.063, 16.284], [2.995, 1.007, 18.75], [0.504, 8.282, 23.924], [4.051, 9.658, 19.19], [5.705, 10.032, 21.972], [5.998, 10.138, 19.709], [1.739, 8.279, 20.282], [3.059, 5.049, 18.63], [0.458, 3.031, 21.965], [5.753, 1.281, 23.928], [2.987, 3.032, 22.165], [8.564, 8.284, 23.982], [4.459, 3.031, 23.555], [4.696, 1.532, 19.565], [7.122, 1.283, 22.457], [3.311, 1.283, 23.978], [4.55, 4.533, 19.817], [0.759, 6.414, 14.81], [7.124, 4.783, 22.455], [5.616, 0.984, 12.05], [7.622, 9.528, 16.162], [0.203, 0.155, 15.669], [0.456, 10.031, 21.966], [6.692, 2.864, 17.823], [0.456, 6.532, 21.966], [8.565, 4.784, 23.981], [5.776, 6.367, 19.914], [7.12, 8.283, 22.458], [1.874, 4.78, 22.45], [1.696, 1.357, 20.24], [2.443, 5.127, 14.323], [7.715, 3.694, 14.044], [1.658, 4.739, 20.164], [4.456, 10.031, 23.556], [1.873, 9.938, 17.867], [7.085, 1.272, 20.296], [9.697, 8.89, 16.381], [6.077, 3.028, 19.833], [1.873, 1.282, 22.449], [9.709, 6.532, 23.553], [6.8, 6.193, 18.179], [5.753, 4.781, 23.926], [6.593, 10.017, 14.495], [4.456, 6.53, 23.556], [5.708, 3.031, 21.971], [8.75, 2.552, 17.206], [8.682, 0.725, 16.363], [6.664, 9.83, 17.822], [3.311, 8.282, 23.977], [3.765, 1.674, 16.885], [0.504, 1.283, 23.921], [1.714, 1.269, 14.902], [9.435, 3.046, 18.963], [1.486, 8.89, 15.274], [0.671, 3.052, 19.874], [2.984, 10.032, 22.166], [8.233, 10.033, 22.169], [5.752, 8.282, 23.931], [0.48, 7.4, 16.29], [9.736, 10.395, 13.987], [4.253, 5.226, 13.086], [3.572, 3.4, 14.95], [1.441, 4.128, 13.044], [6.295, 5.04, 15.537], [2.63, 8.409, 18.782], [5.445, 6.175, 14.224], [5.415, 4.874, 11.566], [1.835, 6.981, 17.596], [2.671, 8.202, 14.044], [7.47, 2.833, 12.274], [0.29, 1.928, 16.821], [1.53, 4.38, 16.009], [7.813, 5.956, 16.718], [4.739, 3.28, 11.044], [8.557, 4.22, 16.115], [6.604, 2.449, 15.006], [2.106, 2.608, 16.157], [4.24, 4.549, 17.186], [5.599, 9.538, 12.956], [9.628, 3.056, 14.074], [3.83, 9.468, 13.409], [9.57, 6.436, 17.196], [7.013, 4.776, 20.358], [6.695, 5.179, 12.984]]}, "structure_after_r2SCAN": {"cell_angstrom": [10.5, 10.5, 29.0], "elements": "O O O Si O Si Si Si Si O O O Si O O Si O O Si O Si O O Si O Si O Si O Si O O O O O Si O O Si O Si O O O O O O Si O O O O O O O Si O Si Si Si Si O Si O O O O O Si O O O O Hf O Hf Hf O O O O O O O O O Hf Hf O O O Hf O Hf O O O O Hf O Hf O O O Hf O Hf Hf O O O O Hf Hf Hf O Hf Hf O Hf O O O Hf Hf Hf O O O Hf O Hf O O O O O O O O Hf O O O Ta O O O O O Ta Ta Ga O Ga O O O Ta O O O Ta O Ta O O O O O", "tags": "10100111100101111100001100001000111111010101001000010001111010110101010022122122122221112121112222212211211121221221111211112212122111212111122211111111111111111111111111", "positions_angstrom": [[2.397, 5.493, 10.284], [8.64, 5.703, 7.298], [2.415, 9.828, 8.837], [5.654, 4.928, 6.489], [6.681, 10.021, 8.598], [6.025, 0.973, 8.865], [0.08, 3.5, 12.829], [2.195, 6.953, 11.069], [1.518, 4.815, 9.046], [6.353, 4.644, 7.935], [8.553, 8.902, 7.18], [0.36, 2.292, 11.826], [1.719, 0.686, 8.279], [8.294, 0.317, 11.797], [0.856, 7.697, 10.598], [9.665, 10.114, 12.38], [4.622, 0.976, 9.688], [0.606, 10.364, 11.614], [2.967, 1.622, 5.71], [2.766, 3.223, 5.399], [8.082, 9.222, 8.678], [2.188, 3.916, 7.768], [9.412, 9.217, 9.621], [1.364, 1.236, 11.182], [8.873, 7.211, 5.151], [7.969, 4.474, 8.145], [9.904, 9.843, 5.139], [2.728, 4.519, 6.353], [2.302, 2.933, 18.312], [0.227, 0.651, 5.68], [0.451, 7.987, 6.521], [4.494, 1.259, 5.217], [9.221, 6.492, 10.425], [9.372, 8.53, 12.128], [8.196, 4.328, 9.721], [3.312, 8.482, 8.9], [1.331, 1.526, 9.584], [7.374, 7.834, 9.262], [8.563, 2.838, 5.757], [2.932, 1.35, 11.651], [8.208, 5.837, 5.728], [7.082, 1.704, 9.879], [2.876, 1.287, 7.304], [9.564, 4.575, 12.099], [8.455, 3.114, 7.371], [5.592, 3.574, 5.623], [2.308, 6.964, 12.693], [9.53, 8.482, 5.967], [0.432, 0.506, 7.296], [6.58, 5.996, 5.68], [1.726, 0.815, 5.018], [3.263, 7.973, 10.452], [4.114, 5.325, 6.614], [0.811, 6.047, 8.307], [7.326, 1.817, 5.342], [9.79, 7.97, 10.66], [5.91, 8.927, 11.148], [4.409, 1.737, 11.112], [5.904, 7.784, 9.945], [1.43, 6.865, 7.055], [7.252, 1.502, 11.478], [1.761, 5.754, 5.904], [9.47, 4.916, 10.523], [0.242, 4.174, 9.804], [8.563, 4.352, 5.072], [5.581, 6.301, 10.483], [5.712, 1.647, 7.456], [4.907, 8.333, 8.744], [5.797, 2.002, 5.885], [7.475, 7.528, 15.708], [2.737, 7.598, 7.685], [9.898, 2.016, 5.376], [8.504, 2.95, 22.223], [9.978, 9.949, 23.608], [6.08, 7.732, 13.394], [9.98, 2.949, 23.608], [2.141, 8.198, 22.504], [6.821, 8.181, 20.284], [0.774, 4.697, 23.975], [3.254, 6.448, 22.22], [3.835, 6.884, 14.926], [5.975, 6.45, 22.026], [8.833, 1.2, 24.036], [3.582, 4.699, 24.034], [8.502, 6.452, 22.224], [4.189, 6.86, 19.09], [5.345, 3.107, 16.326], [3.256, 0.973, 18.78], [0.773, 8.199, 23.978], [4.299, 9.614, 19.273], [5.974, 9.949, 22.027], [6.239, 10.071, 19.777], [1.982, 8.22, 20.336], [3.294, 4.996, 18.766], [0.727, 2.948, 22.02], [6.022, 1.198, 23.983], [3.256, 2.949, 22.219], [8.833, 8.201, 24.036], [4.728, 2.948, 23.61], [4.968, 1.478, 19.601], [7.391, 1.2, 22.512], [3.581, 1.2, 24.033], [4.817, 4.44, 19.826], [0.95, 6.491, 14.876], [7.393, 4.7, 22.51], [5.681, 0.998, 12.031], [7.75, 9.588, 16.16], [0.282, 0.243, 15.598], [0.725, 9.948, 22.021], [6.862, 2.885, 17.83], [0.725, 6.449, 22.021], [8.834, 4.702, 24.035], [6.028, 6.31, 19.974], [7.389, 8.2, 22.513], [2.143, 4.697, 22.504], [1.978, 1.315, 20.288], [2.531, 5.127, 14.357], [7.803, 3.706, 14.018], [1.889, 4.634, 20.239], [4.725, 9.948, 23.611], [2.148, 9.925, 17.929], [7.359, 1.193, 20.339], [9.819, 9.003, 16.38], [6.362, 2.945, 19.89], [2.142, 1.199, 22.504], [9.978, 6.449, 23.607], [6.998, 6.158, 18.2], [6.022, 4.698, 23.98], [6.694, 10.029, 14.475], [4.726, 6.448, 23.61], [5.977, 2.948, 22.026], [8.943, 2.606, 17.216], [8.755, 0.824, 16.303], [6.845, 9.82, 17.847], [3.58, 8.199, 24.032], [3.98, 1.694, 16.916], [0.773, 1.2, 23.975], [1.881, 1.289, 14.921], [9.647, 2.99, 18.992], [1.58, 8.981, 15.245], [0.883, 2.964, 19.934], [3.253, 9.949, 22.22], [8.502, 9.95, 22.223], [6.021, 8.199, 23.985], [0.634, 7.508, 16.334], [9.812, 10.47, 13.918], [4.303, 5.266, 13.071], [3.689, 3.434, 14.963], [1.486, 4.211, 13.045], [6.39, 5.098, 15.547], [2.876, 8.376, 18.843], [5.534, 6.197, 14.212], [5.422, 4.886, 11.566], [1.984, 7.062, 17.604], [2.729, 8.217, 14.029], [7.574, 2.812, 12.254], [0.418, 1.941, 16.801], [1.579, 4.326, 15.971], [7.937, 6.006, 16.685], [4.778, 3.28, 11.046], [8.66, 4.257, 16.096], [6.634, 2.505, 14.927], [2.276, 2.614, 16.194], [4.299, 4.566, 17.175], [5.693, 9.54, 12.953], [9.717, 3.03, 14.091], [3.936, 9.461, 13.42], [9.694, 6.517, 17.136], [7.258, 4.72, 20.402], [6.734, 5.161, 12.964]]}, "run_times": ["melt and quench of 2 cells with the learned potential PET-MAD, 64 runs (170 atoms): 2,412 to 5,219 s each on 4 vCPUs (AMD EPYC, Intel Xeon).", "r²SCAN relaxation, 128 runs (170 atoms): 120 to 754 s each on 16 vCPUs (AMD EPYC, Intel Xeon).", "HSE06 single point, 4 runs (170 atoms): 473 to 785 s each on 16 vCPUs (AMD EPYC, Intel Xeon)."]}